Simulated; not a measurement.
{"material": "amorphous As₃₈Ge₂₂Te₄₀", "nominal_atomic_percent": {"As": 38.0, "Ge": 22.0, "Te": 40.0}, "how_its_cells_were_made": "A learned potential (a NEP) cooled 6 melts of about 100 atoms (starting temperature 1200 K) at 0.7 K/ps, under 0.3 GPa, and another, PET-MAD, annealed them. VASP, in r²SCAN+rVV10 without spin, then relaxed each glass's atoms and volume at 0 K. The melts were cooled under a load, which was chosen to bring six trial glasses near their measured densities. So fast a quench leaves more disorder than a real glass has, and the composition may really crystallise or unmix.", "cell": "Number 3 of 6. One cell's values scatter about the glass's.", "atoms_in_the_cell": {"As": 38, "Ge": 22, "Te": 40}, "structure": {"method": "A learned potential's quench, last relaxed in r²SCAN+rVV10 by our DFT code.", "cubic_cell_side_angstrom": 14.494, "positions_angstrom": {"As": [[11.57, 14.34, 14.25], [4.19, 1.89, 1.45], [1.57, 6.37, 7.33], [3.93, 14.4, 9.36], [0.12, 3.53, 0.27], [8.18, 13.06, 5.14], [11.53, 0.06, 6.72], [13.26, 11.47, 6.0], [2.64, 8.01, 5.75], [7.25, 1.17, 7.51], [6.29, 5.86, 13.48], [7.29, 4.07, 2.08], [3.21, 1.89, 7.98], [0.45, 0.23, 11.72], [3.78, 6.01, 8.39], [5.64, 7.08, 2.58], [13.39, 2.17, 11.42], [0.98, 1.28, 8.77], [12.31, 3.18, 1.09], [7.83, 6.17, 3.29], [0.1, 6.02, 0.41], [3.36, 7.44, 10.46], [10.22, 7.71, 5.36], [0.49, 11.77, 9.52], [4.8, 4.13, 2.34], [10.42, 13.94, 4.56], [8.78, 2.83, 8.49], [9.15, 11.46, 13.1], [0.41, 13.55, 7.71], [12.42, 8.62, 13.96], [8.59, 10.28, 2.33], [12.47, 7.27, 6.33], [1.82, 10.2, 8.09], [0.06, 5.85, 2.97], [7.63, 11.82, 0.62], [8.87, 8.22, 1.05], [12.42, 0.84, 1.91], [12.15, 6.2, 14.32]], "Ge": [[9.64, 9.17, 9.27], [6.87, 5.96, 5.57], [12.67, 8.74, 2.01], [4.6, 14.11, 12.86], [7.59, 2.75, 4.11], [2.32, 11.33, 12.38], [6.49, 7.9, 0.41], [13.9, 13.84, 13.78], [14.36, 12.52, 3.4], [3.9, 9.68, 9.39], [6.09, 1.01, 9.68], [5.14, 7.76, 5.95], [9.59, 1.57, 10.5], [14.37, 2.63, 7.02], [2.32, 12.26, 6.78], [12.84, 10.89, 8.49], [10.58, 2.34, 6.91], [11.11, 11.59, 4.86], [3.44, 3.85, 9.54], [11.85, 2.13, 13.41], [7.18, 0.34, 3.73], [10.06, 9.18, 13.64]], "Te": [[6.05, 1.39, 14.23], [11.85, 0.25, 10.45], [12.47, 5.57, 11.77], [5.03, 10.07, 0.2], [2.84, 8.86, 13.46], [4.63, 0.22, 3.47], [13.43, 1.17, 5.09], [13.93, 9.12, 5.17], [9.69, 3.27, 12.47], [0.43, 6.77, 11.16], [1.75, 4.24, 11.55], [8.47, 13.36, 7.79], [3.97, 5.12, 14.48], [2.58, 1.48, 12.6], [3.12, 12.74, 0.12], [13.95, 11.24, 13.57], [12.38, 8.28, 8.74], [1.68, 4.19, 5.86], [1.21, 3.5, 2.67], [5.97, 9.34, 7.85], [5.87, 6.92, 11.08], [2.3, 11.76, 4.23], [4.71, 13.17, 7.18], [8.92, 6.37, 7.21], [4.84, 11.58, 10.99], [2.24, 7.35, 3.19], [5.83, 3.45, 10.54], [11.21, 11.04, 2.24], [7.82, 14.23, 11.16], [10.88, 11.42, 10.13], [0.39, 10.42, 1.57], [5.78, 3.65, 5.83], [9.41, 10.08, 6.17], [9.39, 7.63, 11.64], [12.34, 3.92, 8.02], [0.54, 0.08, 1.5], [8.74, 13.99, 1.71], [10.09, 3.31, 4.52], [7.44, 9.96, 11.59], [5.61, 9.33, 3.88]]}}, "density": {"method": "The volume that VASP's r²SCAN+rVV10 gave after the learned potential's quench.", "known_error": "It was about 4% under the measured density in 32 chalcogenide glasses and films.", "g_per_cm3": 5.21}, "thermal_conductivity": {"method": "Calculated by the harmonic theory of Allen and Feldman, in r²SCAN+rVV10 without spin, by our plane-wave PAW DFT code. That relaxed the cell's atoms again at its volume, to 0.003 eV/Å, and found its force constants by perturbation theory, at 300 eV and Γ. They were interpolated to 4×4×4 wavevectors, with the long-ranged forces of the Born charges. A mode's diffusivity sums its couplings to the others by the heat flux, and we gave that sum's delta function a Gaussian's standard deviation of 0.37 meV, which is four spacings of the lower half of the modes. The modes have Bose–Einstein statistics, and the structure is frozen at every temperature. Anharmonicity, the long free paths of sound waves, any electrons' heat and a film's interfaces are left out.", "known_error": "It usually reads low, and it failed its check on changes. For about 35 chalcogenide glasses and films at room temperature, it gave a median of about 0.75 of the measured value, and 0.6 to 1.15 for eight in ten. Most bulk selenides read about 0.7, as did Ge₂Sb₂Te₅, the best-measured film, while one laboratory's films and two Te-rich glasses mostly read high. It followed the changes among bulk Ge–Ga–Se glasses, but among like tellurides it did worse than assuming none. Other temperatures are unchecked, and many such glasses soften or crystallise below 600 K.", "at_300_k_w_per_m_k": 0.149, "along_x_y_and_z_at_300_k_w_per_m_k": [0.151, 0.151, 0.144], "by_temperature_w_per_m_k": {"100 K": 0.137, "150 K": 0.144, "200 K": 0.146, "250 K": 0.148, "300 K": 0.149, "400 K": 0.149, "500 K": 0.15, "600 K": 0.15}}, "dielectric_response": {"method": "Perturbation theory in r²SCAN+rVV10 by our DFT code, on one shifted k-point, with the ions' part from the harmonic modes at Γ. One soft mode can dominate that part in a cell.", "known_error": "These weren't checked against measurements, and defect levels in a quenched cell's gap can inflate them. In 99 chalcogenide cells the electronic constant was a median 6% above that of a method in VASP, and the static one 9%. In this cell, the program warned that the k-points may be too few for this response.", "electronic_dielectric_constant": 15.1, "static_dielectric_constant": 22.5, "mean_born_charges_e": {"As": 0.03, "Ge": 1.88, "Te": -1.06}}, "run_times": ["r²SCAN+rVV10 relaxation, perturbation theory with a field and Allen–Feldman sums in our DFT code (100 atoms): 1,100 s on 16 vCPUs (AMD EPYC)."]}